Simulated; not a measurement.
{"formula": "Sc2MgInN", "space_group": "P4/mmm", "property": "relaxed structure and formation energy", "method": {"name": "r²SCAN", "program": "dft", "known_error": "On compounds other than oxides and halides in our tests, it missed measured formation enthalpies by 0.06 eV per atom and volumes by 1.6% on average. Its competing phases and elements may have used any of our builds. Put on one zero, their energies agreed within 0.13 meV per atom in nine of ten, but about one magnetic run in fifty ended in another state."}, "notes": ["A learned potential took the relaxation's first steps, and DFT finished it. No distortion of lower symmetry was looked for, except any that an order of spins or orbitals brings, so the crystal may be unstable against one.", "The hull is built from a list of measured and predicted phases of these elements, in the same method. Most of those were relaxed by a learned potential and then loosely by DFT, which in a few left the potential's cell as it was.", "In our tests the cohesive energies of 22 transition metals missed by 0.4 eV per atom on average, and a compound carries its elements' errors in proportion.", "The states at the Fermi level are averaged over about 0.1 eV.", "Our list of phases has no other structure of this formula, so none was compared."], "values": {"formation_energy_eV_per_atom": -1.056, "energy_above_hull_meV_per_atom": 65, "cohesive_energy_eV_per_atom": 4.45, "band_gap_eV": 0.0, "states_at_fermi_level_per_eV_per_atom": 0.1, "unenhanced_sommerfeld_coefficient_mJ_per_K2_per_mol_of_atoms": 0.23, "density_g_per_cm3": 4.69, "volume_Å3_per_atom": 17.22, "magnetic_order": "none", "dimensions_of_bonding": 3, "is_polar": false, "nearest_neighbours_Å": {"Mg–N": 2.17, "Sc–N": 2.23, "Sc–In": 3.11}, "neighbours": {"Sc": "2 N at 2.23 Å (180° apart), 4 Mg at 3.11 Å, 4 In at 3.11 Å and 4 Sc at 3.15 Å", "Mg": "2 N at 2.17 Å (180° apart), 8 Sc at 3.11 Å and 4 In at 3.15 Å", "In": "8 Sc at 3.11 Å and 4 Mg at 3.15 Å [cuboctahedron]", "N": "2 Mg at 2.17 Å and 4 Sc at 2.23 Å [NMg₂Sc₄ octahedron]"}, "lowest_mixture_of_other_formulas": [{"formula": "Sc3InN", "space_group": "Pm-3m", "share_of_atoms": 0.333, "formation_energy_eV_per_atom": -1.271, "structure_is_from": "the Materials Project"}, {"formula": "ScN", "space_group": "Fm-3m", "share_of_atoms": 0.267, "formation_energy_eV_per_atom": -2.18, "structure_is_from": "the Materials Project"}, {"formula": "ScMgIn2", "space_group": "P4/mmm", "share_of_atoms": 0.267, "formation_energy_eV_per_atom": -0.439, "structure_is_from": "Alexandria"}, {"formula": "Mg", "share_of_atoms": 0.133}], "energy_above_that_mixture_meV_per_atom": 65}, "structure": {"cell": {"a": 4.453, "c": 4.343}, "sites": [["Sc", "2e", 0, 0.5, 0.5], ["Mg", "1a", 0, 0, 0], ["In", "1c", 0.5, 0.5, 0], ["N", "1b", 0, 0, 0.5]], "relaxed_in": "r²SCAN", "before_relaxation": {"source": "a calculated one from the Alexandria database", "space_group": "P4/mmm", "cell": {"a": 4.454, "c": 4.376}, "sites": [["Sc", "2e", 0, 0.5, 0.5], ["Mg", "1a", 0, 0, 0], ["In", "1c", 0.5, 0.5, 0], ["N", "1b", 0, 0, 0.5]]}}, "notes_on_the_results": {"notes": ["The formation energy is relative to hcp Sc (ferromagnetic in r²SCAN, unlike the real metal; the moments lower that metal by about 40 meV per Sc atom), hcp Mg, tetragonal In and N₂ molecules.", "No lower state came from starting with parallel spins.", "Its electrons could fill whole bands, but these overlap the next by at least 0.72 eV."]}, "run_times": {"relaxation_and_ground_state": ["The learned potential PET-MAD, first guess at the structure, which DFT may not use (5 atoms): 9 s on 4 vCPUs (AMD EPYC).", "r²SCAN single point, 5 runs (5 atoms): from 7 s (360 k-points, spin-polarised, light settings) to 13 s (1,008 k-points) on 4 vCPUs, summing to 52 s.", "r²SCAN relaxation (5 atoms, 432 k-points, 5 steps): 9 s on 4 vCPUs (AMD EPYC).", "r²SCAN single point with band energies (5 atoms, 500 k-points, bands at 249 k-points): 10 s on 4 vCPUs (AMD EPYC).", "Together these used 5.3 vCPU-minutes."]}}